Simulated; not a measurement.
{"material": "amorphous Si₆₂Al₃₈ oxynitride with 62% N", "nominal_atomic_percent": {"Al": 15.96, "N": 35.97, "O": 22.04, "Si": 26.03}, "how_its_cells_were_made": "The learned potential PET-MAD-S 1.6 cooled 6 melts of about 100 atoms (starting temperature 4000 to 4300 K) at 90 to 270 K/ps, with its pressure corrected to DFT's, to 45% of their starting temperature, and then to 300 K in a few ps. VASP, in r²SCAN+rVV10 without spin, then relaxed each glass's atoms and volume at 0 K. Springs kept the hot anions from pairing. So fast a quench leaves more disorder than a real glass has, and the composition may really crystallise or unmix.", "cell": "Number 3 of 6. One cell's values scatter about the glass's.", "atoms_in_the_cell": {"Al": 16, "N": 36, "O": 22, "Si": 26}, "structure": {"method": "A learned potential's quench, last relaxed in r²SCAN+rVV10 by our DFT code.", "cubic_cell_side_angstrom": 10.412, "positions_angstrom": {"Al": [[5.43, 7.66, 6.65], [5.2, 8.79, 1.19], [0.6, 0.48, 6.56], [1.65, 2.69, 9.43], [1.08, 7.2, 4.43], [9.59, 8.35, 9.94], [3.04, 1.22, 6.94], [7.2, 2.5, 5.93], [4.08, 6.14, 0.42], [9.17, 5.26, 9.59], [3.96, 7.03, 3.79], [5.15, 1.17, 1.69], [0.38, 4.9, 7.05], [2.08, 7.64, 1.54], [8.3, 4.8, 4.21], [7.96, 7.45, 1.37]], "N": [[9.6, 0.39, 5.49], [3.74, 7.66, 7.44], [1.56, 6.47, 2.81], [1.87, 3.95, 2.08], [8.61, 3.52, 9.7], [7.08, 9.22, 1.39], [5.51, 0.18, 10.4], [4.61, 1.26, 7.81], [1.49, 1.18, 8.09], [4.57, 2.92, 1.86], [5.13, 7.48, 9.91], [6.89, 6.98, 7.63], [0.51, 2.2, 3.55], [2.49, 7.01, 10.15], [8.32, 2.48, 4.41], [5.41, 7.22, 4.9], [6.24, 9.35, 6.97], [3.18, 9.66, 9.36], [1.35, 9.12, 7.12], [6.86, 4.18, 3.16], [10.26, 8.47, 4.15], [0.08, 7.04, 8.81], [6.68, 6.87, 2.56], [6.53, 4.78, 8.46], [0.44, 2.23, 0.43], [7.99, 9.14, 9.2], [7.99, 6.53, 10.21], [9.06, 8.46, 6.72], [5.71, 5.2, 0.67], [2.7, 7.89, 4.81], [1.52, 9.3, 2.07], [9.25, 0.17, 2.77], [4.37, 10.05, 2.33], [9.65, 8.1, 1.36], [7.56, 9.06, 4.2], [1.21, 4.48, 8.66]], "O": [[3.55, 4.53, 10.2], [2.44, 1.41, 2.18], [8.66, 2.73, 1.82], [0.74, 3.81, 5.76], [6.72, 1.17, 2.64], [7.33, 4.35, 5.87], [1.89, 1.45, 5.62], [0.62, 6.54, 6.19], [9.76, 4.96, 3.12], [5.93, 1.35, 5.51], [8.09, 6.46, 4.83], [8.23, 1.01, 0.01], [3.75, 10.1, 6.11], [0.35, 9.64, 9.67], [4.33, 5.27, 3.03], [3.93, 7.49, 1.89], [3.03, 3.34, 4.33], [0.27, 5.48, 0.51], [5.9, 2.74, 9.96], [3.25, 1.9, 9.96], [7.35, 2.28, 7.65], [9.07, 5.19, 7.57]], "Si": [[1.58, 10.0, 8.79], [2.9, 8.61, 6.29], [1.23, 5.94, 9.56], [9.08, 9.17, 5.13], [6.02, 5.33, 2.33], [6.91, 7.41, 4.18], [6.48, 6.25, 9.47], [3.44, 3.82, 2.81], [10.26, 9.12, 2.56], [7.61, 10.06, 2.8], [7.52, 2.67, 2.93], [1.15, 2.39, 1.96], [2.77, 10.29, 2.32], [3.68, 8.0, 9.09], [9.56, 1.33, 4.06], [9.14, 2.32, 0.33], [4.84, 3.7, 0.34], [7.6, 8.61, 7.67], [7.22, 10.17, 10.29], [0.12, 7.76, 7.24], [5.39, 0.31, 6.61], [7.47, 5.39, 7.15], [0.65, 5.21, 2.21], [4.23, 0.72, 9.37], [1.52, 2.83, 4.77], [7.11, 3.23, 8.94]]}}, "density": {"method": "The volume that VASP's r²SCAN+rVV10 gave after the learned potential's quench.", "known_error": "It was 4% from the measured density (root mean square) in 45 oxide glasses and dense films.", "g_per_cm3": 2.97}, "thermal_conductivity": {"method": "Calculated by the harmonic theory of Allen and Feldman, in r²SCAN+rVV10 without spin, by our plane-wave PAW DFT code. That relaxed the cell's atoms again at its volume, to 0.003 eV/Å, and found its force constants by perturbation theory, at 500 eV and Γ. They were interpolated to 4×4×4 wavevectors, with the long-ranged forces of the Born charges. A mode's diffusivity sums its couplings to the others by the heat flux, and we gave that sum's delta function a Gaussian's standard deviation of 1.7 meV, which is four spacings of the lower half of the modes. The modes have Bose–Einstein statistics, and the structure is frozen at every temperature. Anharmonicity, the long free paths of sound waves, any electrons' heat and a film's interfaces are left out.", "known_error": "It usually reads low, and it failed its check on films. For about 55 bulk oxide glasses at room temperature, it gave a median 0.8 of the measured value, and 0.65 to 1.1 for eight in ten. About a quarter of those were measured as diffusivities, which we multiplied by our own heat capacities. For 19 oxide and nitride films the median was 0.8 too, but that range was 0.5 to 1.6, and it predicted the changes between one laboratory's films no better than assuming none. In–Zn and In–Ga–Zn oxides read 0.45 to 0.75, and no oxide of Hf or Zr could be checked. Other temperatures are nearly unchecked, and the cold values can be much lower still, as Si₃N₄'s was at 100 K.", "cautions": ["Some of these results are doubtful; see the notes after them."], "at_300_k_w_per_m_k": 1.33, "along_x_y_and_z_at_300_k_w_per_m_k": [1.39, 1.34, 1.26], "by_temperature_w_per_m_k": {"100 K": 0.501, "150 K": 0.802, "200 K": 1.03, "250 K": 1.2, "300 K": 1.33, "400 K": 1.5, "500 K": 1.6, "600 K": 1.66}, "notes_on_the_results": {"cautions": ["In this cell, halving or doubling the Gaussian changes the value at 100 K by 12%."]}}, "dielectric_response": {"method": "Perturbation theory in r²SCAN+rVV10 by our DFT code, on a shifted 2×2×2 mesh, with the ions' part from the harmonic modes at Γ. One soft mode can dominate that part in a cell.", "known_error": "These weren't themselves checked against measurements. In 356 oxide cells both constants were a median 2% above those of a method in VASP, whose static constant erred by about 25% against measured oxides. That one was 1.6 to 1.8 times too high for five of nine films with much La or Zr, and only 0.4 to 0.6 of the four highest measured constants, those of Nb₂O₅, SrTa₂O₆, LaLuO₃ and a bismuth borate.", "electronic_dielectric_constant": 3.53, "static_dielectric_constant": 9.51, "mean_born_charges_e": {"Al": 2.79, "N": -2.33, "O": -2.01, "Si": 3.21}}, "notes_on_the_results": {"remarks": ["1 of the 6 melts showed Bragg peaks at first, and ended amorphous only when cooled again, faster."]}, "run_times": ["r²SCAN+rVV10 relaxation, perturbation theory with a field and Allen–Feldman sums in our DFT code (100 atoms): 344 s on 16 vCPUs (AMD EPYC)."]}